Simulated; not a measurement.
{"property": "XPS core-level shifts at a defect", "host": "bixbyite In₂O₃", "formula": "In2O3", "space_group": "Ia-3", "defect": "Al on a site of In next to an interstitial H", "symbol": "Al_In–H_i(+1)", "charge": 1, "series": ["Core-level shifts of Al in bixbyite In₂O₃", "Core-level shifts of the host's atoms around a guest on a site of In next to an interstitial H in bixbyite In₂O₃"], "method": "Every value is calculated by DFT, and not measured, in the plane-wave PAW program VASP 6.6.1. The cell has 160 sites, on a lattice from r²SCAN in our DFT code, with one mean-value k-point, a cutoff of 410 eV and the PAW files Al_GW, H, In_d and O. The start is the lowest state of this charge in an earlier search of many sites, shapes and spins, in r²SCAN and HSE06. Its relaxation is in the meta-GGA r²SCAN, as a closed shell. That state's bonds, charges and core levels are used to choose at most three atoms, within 5.5 Å of the defect. On that structure, r²SCAN, the screened hybrid HSE06 and the GGA PBEsol give each one's binding energy as the difference of two total energies (ΔSCF), without and with a whole core hole. Its electron leaves the cell, the valence electrons relax, and the atoms and the other core electrons are held. The hole has no spin, and there is no spin–orbit coupling. Such an energy holds a constant of the PAW file, so only its shift is given, from a reference in the same supercell. Our own code aligns each cell with the perfect one by its far atoms' core levels, and takes out the potential of a charged defect's images, as Kumagai and Oba's point charges (Phys. Rev. B 89, 195205) in the crystal's calculated static permittivity. Bader charges are from critic2, with the smooth valence density summed in the whole density's basins, so they can differ from all-electron ones. The warm-ups start from neutral atoms' density, which in a charged cell draws a harmless warning from VASP's mixer (BRMIX).", "definitions": "A positive shift is to a higher binding energy. It's that between two peaks of one sample, with one Fermi level, in the limit of few defects. A defect that moves the Fermi level also moves all the peaks together, which isn't counted. A charged defect's own potential is counted, with no screening by free carriers or by a nearby defect of the other sign. The initial-state part is from the Kohn–Sham core level in the ground state, and the screening part is the rest, which is negative where the electrons screen the hole better than at the reference. The final state is the one that an SCF with a closed shell reached, and there are no satellites, widths or intensities. Few atoms lie beside a dilute defect, so a shift doesn't show that its peak could be seen. A small v is a vacancy.", "lab_check": "This method missed its lab check, whose mark was a mean miss of 25%. On 36 shifts of a host's atom with one or two known bonds changed, r²SCAN's mean miss was 0.63 eV, or 56% of the measured shifts' mean size (59% in HSE06 and 52% in PBEsol). Of the 34 that were measured at 0.3 eV or more, it gave 33 the right sign and 1 almost no shift, but it gave the smaller shift of Si–H in silicon the wrong sign. All are lines of O, C, Si, Ge or As, so no metal's line was checked, and none was measured at a lone defect in a bulk crystal. They are of the same bond at a surface, at an interface or in a film, where its strain, screening and charge differ. Our shift was too large in 13 of the 14 where our defect was charged (mostly O–H), and too small in 15 of the 22 where it was neutral. On 6 shifts between two forms of a guest, mostly in heavily doped or implanted samples, r²SCAN's mean miss was 2.55 eV (89%), with every sign right. Most of that miss is from two shifts in SiO₂ between forms of opposite charge, which it made about 2.5 times too large.", "known_error": "In our tests in r²SCAN, a cell about twice as large moved 35 shifts at 16 charged defects by a mean 0.02 eV (1.5% of their mean size) and at most 0.08, and 12 shifts at 6 neutral ones by a mean 0.04 eV (6%) and at most 0.15, at a deep defect in silicon. A cutoff of 600 eV with harder PAW files for the light elements moved 20 shifts by a mean 0.01 eV (0.7%). Like atoms' core levels in the perfect cells differ by up to 0.04 eV, and mostly by under 0.01, so a shift of under 0.1 eV means little. Searching 61 defects again, with three times the random moves, found a lower state at 7 of their 183 stable charges (4%).", "notes": ["H has no core level.", "In our tests on a few gas molecules, the frozen core of this PAW file for Al put two Al 2p shifts a mean 0.15 eV (12%) off all-electron ΔSCF's in PySCF."], "lines": [{"line": "Al 2p", "atom": "Al1", "which": "the defect's own Al", "neighbours_in_r²SCAN": "6 O at 1.90 to 2.05 Å", "Bader_charge_in_r²SCAN_e": 2.52, "against": "the line of Al_In(0) in the same crystal", "shift_eV": {"r²SCAN": 0.44, "HSE06": 0.45, "PBEsol": 0.41}, "agreement_between_methods": "The three methods agree on the sign. They span 0.04 eV, or 9% of their mean size.", "parts_in_r²SCAN_eV": {"initial_state": 0.42, "screening": 0.02}, "alignment_and_images_included_in_r²SCAN_eV": 0.3, "reference_sites_in_r²SCAN": [{"neighbours": "6 O at 1.98 to 1.99 Å", "Bader_charge_e": 2.52}]}, {"line": "O 1s", "atom": "O3", "which": "an O that is bonded to H, and is on or near a site of its own, 1.0 Å from the nearest part of the defect", "neighbours_in_r²SCAN": "1 H at 0.98 Å, 1 Al at 2.05 Å, 3 In at 2.29 to 2.62 Å and 1 O at 2.59 Å", "Bader_charge_in_r²SCAN_e": -1.42, "against": "the line of O in the perfect crystal", "shift_eV": {"r²SCAN": 2.2, "HSE06": 2.19, "PBEsol": 1.98}, "agreement_between_methods": "The three methods agree on the sign. They span 0.22 eV, or 10% of their mean size.", "parts_in_r²SCAN_eV": {"initial_state": 1.38, "screening": 0.82}, "alignment_and_images_included_in_r²SCAN_eV": 0.22, "reference_sites_in_r²SCAN": [{"neighbours": "4 In at 2.13 to 2.23 Å", "Bader_charge_e": -1.29}]}, {"line": "In 3d", "atom": "In17", "which": "the In whose bonds the defect changes most, or one of several such, which is on or near a site of its own, 3.4 Å from the nearest part of the defect", "neighbours_in_r²SCAN": "6 O at 2.10 to 2.62 Å", "Bader_charge_in_r²SCAN_e": 1.91, "against": "the line of In on the same kind of site in the perfect crystal", "shift_eV": {"r²SCAN": 0.66, "HSE06": 0.68, "PBEsol": 0.64}, "shift_from_the_mean_line_of_all_its_sites_eV": {"r²SCAN": 0.68, "HSE06": 0.69, "PBEsol": 0.65}, "agreement_between_methods": "The three methods agree on the sign. They span 0.04 eV, or 6% of their mean size.", "parts_in_r²SCAN_eV": {"initial_state": 0.67, "screening": -0.01}, "alignment_and_images_included_in_r²SCAN_eV": 0.21, "reference_sites_in_r²SCAN": [{"share": 0.25, "neighbours": "6 O at 2.18 Å", "Bader_charge_e": 1.94, "shift_from_the_mean_eV": -0.04}, {"is_this_atom's": true, "share": 0.75, "neighbours": "6 O at 2.13 to 2.23 Å", "Bader_charge_e": 1.93, "shift_from_the_mean_eV": 0.01}]}], "structure_in_r²SCAN": {"shape": "One Al lies on a 6-fold site of In, with 6 O at 1.90 to 2.05 Å and 1 H at 2.38 Å. One H lies between the sites, with 1 O at 0.98 Å. Those two atoms are 2.38 Å apart. The site of In that holds Al is of kind 1 of 2, which has 6 O at 2.18 Å in the perfect crystal.", "largest_force_eV_per_Å": 0.03, "triplet_above_the_closed_shell_at_this_structure_and_k_point_eV": 2.32, "nearest_and_most_shifted_atoms": {"columns": "atom, x, y and z (Å from the defect's middle), Bader charge (e), and initial-state shift (eV; Al 2p, In 3d and O 1s) from its own site in the perfect crystal, or for one of the defect's own atoms from its reference", "rows": ["Al1 -0.411 0.046 -1.115 +2.52 +0.42", "H2 0.411 -0.045 1.115 +0.65 –", "O3 0.787 -0.618 0.408 -1.42 +1.38", "O4 1.014 0.941 2.551 -1.30 +0.46", "O5 -1.609 0.834 -2.357 -1.40 +0.13", "O6 0.508 -1.279 -2.216 -1.38 +0.32", "O7 -1.170 1.311 0.211 -1.38 +0.15", "O8 0.945 1.285 -1.866 -1.38 +0.12", "O9 -1.638 -1.257 -0.236 -1.37 +0.15", "In10 2.675 0.061 1.513 +1.92 +0.59", "In11 -0.392 -2.546 1.113 +1.92 +0.50", "O12 -1.296 -1.396 2.635 -1.28 +0.46", "In13 -0.345 2.561 1.800 +1.92 +0.35", "In14 -2.512 -0.006 1.435 +1.92 +0.35", "In15 -0.342 0.024 4.028 +1.94 +0.35", "O16 -1.748 1.359 3.010 -1.28 +0.33", "In17 2.197 -2.190 -1.142 +1.91 +0.67", "O18 3.657 -1.421 0.274 -1.28 +0.61", "O19 1.074 -3.606 -0.082 -1.27 +0.62", "O20 3.372 -0.955 -2.490 -1.28 +0.46"]}, "references": {"Al_In(0)": "One Al lies on a 6-fold site of In, with 6 O at 1.98 to 1.99 Å. The site of In that holds Al is of kind 1 of 2, which has 6 O at 2.18 Å in the perfect crystal."}, "primitive_cell_Å": ["5.0785 5.0785 5.0785", "5.0785 -5.0785 -5.0785", "-5.0785 5.0785 -5.0785"], "supercell_matrix": [[-1, 1, 0], [-1, -1, -2], [-1, -2, -1]], "nearest_image_Å": 14.4}, "run_times": ["r²SCAN relaxation in VASP, with core levels and a triplet's single point, 2 runs (160 to 161 atoms): 764 to 854 s each on 16 vCPUs (AMD EPYC).", "r²SCAN relaxation of the perfect cell in VASP, with core levels and Bader charges (160 atoms): 545 s on 16 vCPUs (AMD EPYC).", "r²SCAN single point in VASP, and its Bader charges in critic2, 3 runs (160 to 161 atoms): 366 to 965 s each on 16 vCPUs (AMD EPYC).", "r²SCAN single points without a core hole and with each, in VASP, from a semilocal warm-up, 4 runs (160 to 161 atoms): 1,042 to 3,527 s each on 16 vCPUs (AMD EPYC).", "HSE06 single point without a core hole, in VASP, from a semilocal warm-up, 3 runs (160 to 161 atoms): 1,614 to 2,809 s each on 16 vCPUs (AMD EPYC, Intel Xeon).", "HSE06 single point with a core hole, in VASP, from a semilocal warm-up, 7 runs (160 to 161 atoms): 1,408 to 2,764 s each on 16 vCPUs (AMD EPYC, Intel Xeon).", "PBEsol single points without a core hole and with each, in VASP, from a semilocal warm-up, 4 runs (160 to 161 atoms): 446 to 1,126 s each on 16 vCPUs (AMD EPYC, Intel Xeon).", "PBEsol single point without a core hole, in VASP, from a semilocal warm-up (160 atoms): 215 s on 16 vCPUs (AMD EPYC)."]}